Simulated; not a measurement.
{"formula": "Bi3In5S12", "space_group": "Ia-3d", "property": "electric field gradients and quadrupole couplings", "method": {"name": "r²SCAN+rVV10", "program": "dft", "known_error": "In our tests on 74 crystals, 83 quadrupole couplings of various elements lay typically 10% from the measured ones, and within 25% four times in five, though small ones can be far off."}, "notes": ["The gradients are for atoms at rest. Vzz is the tensor's principal value of largest size. A coupling is the size of eQVzz/h, for the isotope's tabulated quadrupole moment Q (Stone, IAEA, INDC(NDS)-0833, 2021, and for Bi arXiv:2503.19488). A site's number counts its element's sites in the structure's order. The gradients are calculated with harder PAW data than usual, which can change the gradients at elements other than Bi by about a tenth.", "Spin–orbit coupling is left out, which can move the gradients at and beside Bi and In. In our tests it moved some heavy elements' by next to nothing, and Bi's in Bi₂Se₃ by over half.", "The remaining notes are on the crystal's structure and ground state.", "Without spin–orbit coupling, the gap in r²SCAN+rVV10 of a compound of Pb, Bi or Po can be far wider than the real one, as it is in PbTe and Bi₂Te₃.", "With spin–orbit coupling a gap in r²SCAN+rVV10 is usually too narrow, so it needn't be nearer the real one than the gap without."], "caution": "The crystal's structure or ground state is in some doubt; see the notes after the results.", "values": {"sites": {"Bi": {"Vzz_1e21_V_per_m2": -11.5, "asymmetry": 0.16, "Vzz_axis": "along ⟨100⟩", "isotope": "209Bi", "quadrupole_coupling_size_MHz": 117, "highest_NQR_line_MHz": 19.5}, "In1": {"Vzz_1e21_V_per_m2": -2.86, "asymmetry": 0.0, "isotope": "115In", "quadrupole_coupling_size_MHz": 53.4, "highest_NQR_line_MHz": 8.9}, "In2": {"Vzz_1e21_V_per_m2": -5.35, "asymmetry": 0.0, "isotope": "115In", "quadrupole_coupling_size_MHz": 99.8, "highest_NQR_line_MHz": 16.6}, "S": {"Vzz_1e21_V_per_m2": 4.74, "asymmetry": 0.36, "isotope": "33S", "quadrupole_coupling_size_MHz": 7.95, "highest_NQR_line_MHz": 4.06}}}, "structure": {"cell": {"a": 15.733}, "sites": [["Bi", "24c", 0.125, 0, 0.25], ["In", "16a", 0, 0, 0], ["In", "24d", 0.375, 0, 0.25], ["S", "96h", 0.0241, 0.0636, 0.6509]], "relaxed_in": "r²SCAN+rVV10", "starting_structure": "a calculated one from the Alexandria database"}, "ground_state": {"method": "r²SCAN+rVV10", "program": "dft", "energy_above_hull_meV_per_atom": 74, "magnetic_order": "none"}, "notes_on_the_results": {"notes": ["By Löwdin's projections, Bi's p orbital along the axis of Vzz holds 0.69 electrons, and the two across it 0.67 each on average. These counts move charge from anions to cations, so they compare only between sites with like neighbours, and to about 0.03 electron. In our tests an imbalance of under 0.2 electron followed the gradient poorly.", "The remaining notes are on the crystal's structure and ground state.", "Another structure of this formula, one from the Materials Project in space group C2/m, lies 71 meV per atom below the crystal.", "The ground state's band edges weren't searched for again with spin–orbit coupling, so its gap with that may be too wide."]}, "run_times": {"this_property": ["r²SCAN+rVV10 single point with electric field gradients (80 atoms, 3×3×3 k-mesh, 800 eV cutoff): 3.9 min on 16 vCPUs (Intel Xeon).", "r²SCAN+rVV10 single point (80 atoms, 3×3×3 k-mesh): 78 s on 16 vCPUs (Intel Xeon).", "Together these used 83 vCPU-minutes."]}}